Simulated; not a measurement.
{"series": "abstraction by a radical, as the face changes (reaction: GeH₃(g) + H* → GeH₄(g); crystal: Ge; cover of the other sites: H; at a surface Ge atom)", "what_changes": "the face", "about": "These values are gathered from the members' own records, and the series may have further members that aren't given here. A pair of members is compared in the methods that have both. The methods disagree on it if two put it in opposite orders, each by more than any stated margin, and it's otherwise too close to tell if one is within that margin. Signs are counted likewise. A percentage is null where the mean size is within the margin. Agreement between methods doesn't show that they're right.", "quantities": [{"quantity": "the largest rise on the whole way from the reactants to the products, any desorption included, in eV", "methods_and_checks": ["Plane-wave PAW DFT on slabs in the DFT code, with no zero-point terms. A learned potential proposed the structures, r²SCAN+rVV10 converged them, and any other method is a single point on those. This sort of step missed our check against measurements. Against 3 measured activation energies for an H atom to take hydrogen from silicon or diamond, with zero-point terms added and the lowest of our mechanisms for each, r²SCAN+rVV10 was off by 0.15 eV on average (131% of their mean size), and too low in each. Most of that error is diamond's, as silicon has almost no barrier. RPBE has no dispersion term, so can put a state that dispersion binds, as it does a large adsorbed molecule, far too high. The methods' agreement is therefore also counted without it. A value “on a cluster” is a hybrid's on the slab, corrected to the named method on a cluster that is cut from it, and so isn't independent of that hybrid's."], "members": [{"member": "(001)-2×1", "note": "A path with no barrier was found. The rise from the adsorbed complex is unknown."}, {"member": "(110)", "note": "No saddle was found.", "r²SCAN+rVV10": 0.16, "CCSD(T) on a cluster": 0.21, "HSE06-D3(BJ)": 0.25, "rev-vdW-DF2": 0.16, "RPBE": 0.0, "ωB97M-V on a cluster": 0.22}, {"member": "(111)", "r²SCAN+rVV10": 0.18, "CCSD(T) on a cluster": 0.29, "HSE06-D3(BJ)": 0.23, "rev-vdW-DF2": 0.15, "RPBE": 0.24, "ωB97M-V on a cluster": 0.33}], "agreement": {"margin": 0.03, "all methods but CCSD(T) on a cluster and RPBE and ωB97M-V on a cluster": {"on_each_member's_sign": {"agree": 2, "disagree": 0}, "on_each_pair's_order": {"agree": 0, "disagree": 0, "too_close_to_tell": 1}}, "all methods": {"on_each_member's_sign": {"agree": 1, "disagree": 0, "too_close_to_tell": 1}, "on_each_pair's_order": {"agree": 0, "disagree": 0, "too_close_to_tell": 1}}, "HSE06-D3(BJ) against r²SCAN+rVV10": {"on_each_member's_sign": {"agree": 2, "disagree": 0}, "on_each_pair's_order": {"agree": 0, "disagree": 0, "too_close_to_tell": 1}, "mean_difference": 0.07, "mean_absolute_difference_as_percent_of_the_mean_size": 41.2, "mean_absolute_difference_in_changes_between_members_as_percent_of_their_mean_size": null}, "rev-vdW-DF2 against r²SCAN+rVV10": {"on_each_member's_sign": {"agree": 2, "disagree": 0}, "on_each_pair's_order": {"agree": 0, "disagree": 0, "too_close_to_tell": 1}, "mean_difference": -0.015, "mean_absolute_difference_as_percent_of_the_mean_size": 8.8, "mean_absolute_difference_in_changes_between_members_as_percent_of_their_mean_size": null}, "CCSD(T) on a cluster against r²SCAN+rVV10": {"on_each_member's_sign": {"agree": 2, "disagree": 0}, "on_each_pair's_order": {"agree": 0, "disagree": 0, "too_close_to_tell": 1}, "mean_difference": 0.08, "mean_absolute_difference_as_percent_of_the_mean_size": 47.1, "mean_absolute_difference_in_changes_between_members_as_percent_of_their_mean_size": null}, "RPBE against r²SCAN+rVV10": {"on_each_member's_sign": {"agree": 1, "disagree": 0, "too_close_to_tell": 1}, "on_each_pair's_order": {"agree": 0, "disagree": 0, "too_close_to_tell": 1}, "mean_difference": -0.05, "mean_absolute_difference_as_percent_of_the_mean_size": 64.7, "mean_absolute_difference_in_changes_between_members_as_percent_of_their_mean_size": null}, "ωB97M-V on a cluster against r²SCAN+rVV10": {"on_each_member's_sign": {"agree": 2, "disagree": 0}, "on_each_pair's_order": {"agree": 0, "disagree": 0, "too_close_to_tell": 1}, "mean_difference": 0.105, "mean_absolute_difference_as_percent_of_the_mean_size": 61.8, "mean_absolute_difference_in_changes_between_members_as_percent_of_their_mean_size": null}}}, {"quantity": "the adsorption energy, in eV", "methods_and_checks": ["Plane-wave PAW DFT on slabs in the DFT code, with no zero-point terms. A learned potential proposed the structures, r²SCAN+rVV10 converged them, and any other method is a single point on those. This sort of step missed our check against measurements. Against 3 measured activation energies for an H atom to take hydrogen from silicon or diamond, with zero-point terms added and the lowest of our mechanisms for each, r²SCAN+rVV10 was off by 0.15 eV on average (131% of their mean size), and too low in each. Most of that error is diamond's, as silicon has almost no barrier. RPBE has no dispersion term, so can put a state that dispersion binds, as it does a large adsorbed molecule, far too high. The methods' agreement is therefore also counted without it. A value “on a cluster” is a hybrid's on the slab, corrected to the named method on a cluster that is cut from it, and so isn't independent of that hybrid's."], "members": [{"member": "(001)-2×1", "r²SCAN+rVV10": -0.18, "CCSD(T) on a cluster": -0.22, "HSE06-D3(BJ)": -0.26, "rev-vdW-DF2": -0.16, "RPBE": 0.13, "ωB97M-V on a cluster": -0.24}, {"member": "(111)", "r²SCAN+rVV10": -0.16, "CCSD(T) on a cluster": -0.22, "HSE06-D3(BJ)": -0.27, "rev-vdW-DF2": -0.16, "RPBE": 0.11, "ωB97M-V on a cluster": -0.23}], "agreement": {"margin": 0.03, "all methods but CCSD(T) on a cluster and RPBE and ωB97M-V on a cluster": {"on_each_member's_sign": {"agree": 2, "disagree": 0}, "on_each_pair's_order": {"agree": 0, "disagree": 0, "too_close_to_tell": 1}}, "all methods": {"on_each_member's_sign": {"agree": 0, "disagree": 2}, "on_each_pair's_order": {"agree": 0, "disagree": 0, "too_close_to_tell": 1}}, "HSE06-D3(BJ) against r²SCAN+rVV10": {"on_each_member's_sign": {"agree": 2, "disagree": 0}, "on_each_pair's_order": {"agree": 0, "disagree": 0, "too_close_to_tell": 1}, "mean_difference": -0.095, "mean_absolute_difference_as_percent_of_the_mean_size": 55.9, "mean_absolute_difference_in_changes_between_members_as_percent_of_their_mean_size": null}, "rev-vdW-DF2 against r²SCAN+rVV10": {"on_each_member's_sign": {"agree": 2, "disagree": 0}, "on_each_pair's_order": {"agree": 0, "disagree": 0, "too_close_to_tell": 1}, "mean_difference": 0.01, "mean_absolute_difference_as_percent_of_the_mean_size": 5.9, "mean_absolute_difference_in_changes_between_members_as_percent_of_their_mean_size": null}, "CCSD(T) on a cluster against r²SCAN+rVV10": {"on_each_member's_sign": {"agree": 2, "disagree": 0}, "on_each_pair's_order": {"agree": 0, "disagree": 0, "too_close_to_tell": 1}, "mean_difference": -0.05, "mean_absolute_difference_as_percent_of_the_mean_size": 29.4, "mean_absolute_difference_in_changes_between_members_as_percent_of_their_mean_size": null}, "RPBE against r²SCAN+rVV10": {"on_each_member's_sign": {"agree": 0, "disagree": 2}, "on_each_pair's_order": {"agree": 0, "disagree": 0, "too_close_to_tell": 1}, "mean_difference": 0.29, "mean_absolute_difference_as_percent_of_the_mean_size": 170.6, "mean_absolute_difference_in_changes_between_members_as_percent_of_their_mean_size": null}, "ωB97M-V on a cluster against r²SCAN+rVV10": {"on_each_member's_sign": {"agree": 2, "disagree": 0}, "on_each_pair's_order": {"agree": 0, "disagree": 0, "too_close_to_tell": 1}, "mean_difference": -0.065, "mean_absolute_difference_as_percent_of_the_mean_size": 38.2, "mean_absolute_difference_in_changes_between_members_as_percent_of_their_mean_size": null}}}, {"quantity": "the reaction energy, in eV", "methods_and_checks": ["Plane-wave PAW DFT on slabs in the DFT code, with no zero-point terms. A learned potential proposed the structures, r²SCAN+rVV10 converged them, and any other method is a single point on those. This sort of step missed our check against measurements. Against 3 measured activation energies for an H atom to take hydrogen from silicon or diamond, with zero-point terms added and the lowest of our mechanisms for each, r²SCAN+rVV10 was off by 0.15 eV on average (131% of their mean size), and too low in each. Most of that error is diamond's, as silicon has almost no barrier. RPBE has no dispersion term, so can put a state that dispersion binds, as it does a large adsorbed molecule, far too high. The methods' agreement is therefore also counted without it. A value “on a cluster” is a hybrid's on the slab, corrected to the named method on a cluster that is cut from it, and so isn't independent of that hybrid's."], "members": [{"member": "(001)-2×1", "r²SCAN+rVV10": -0.58, "CCSD(T) on a cluster": -0.57, "HSE06-D3(BJ)": -0.59, "rev-vdW-DF2": -0.67, "RPBE": -0.65, "ωB97M-V on a cluster": -0.57}, {"member": "(110)", "r²SCAN+rVV10": -0.58, "CCSD(T) on a cluster": -0.57, "HSE06-D3(BJ)": -0.58, "rev-vdW-DF2": -0.68, "RPBE": -0.67, "ωB97M-V on a cluster": -0.57}, {"member": "(111)", "r²SCAN+rVV10": -0.58, "CCSD(T) on a cluster": -0.58, "HSE06-D3(BJ)": -0.58, "rev-vdW-DF2": -0.68, "RPBE": -0.66, "ωB97M-V on a cluster": -0.58}], "agreement": {"margin": 0.03, "all methods but CCSD(T) on a cluster and RPBE and ωB97M-V on a cluster": {"on_each_member's_sign": {"agree": 3, "disagree": 0}, "on_each_pair's_order": {"agree": 0, "disagree": 0, "too_close_to_tell": 3}}, "all methods": {"on_each_member's_sign": {"agree": 3, "disagree": 0}, "on_each_pair's_order": {"agree": 0, "disagree": 0, "too_close_to_tell": 3}}, "HSE06-D3(BJ) against r²SCAN+rVV10": {"on_each_member's_sign": {"agree": 3, "disagree": 0}, "on_each_pair's_order": {"agree": 0, "disagree": 0, "too_close_to_tell": 3}, "mean_difference": -0.00333, "mean_absolute_difference_as_percent_of_the_mean_size": 0.6, "mean_absolute_difference_in_changes_between_members_as_percent_of_their_mean_size": null}, "rev-vdW-DF2 against r²SCAN+rVV10": {"on_each_member's_sign": {"agree": 3, "disagree": 0}, "on_each_pair's_order": {"agree": 0, "disagree": 0, "too_close_to_tell": 3}, "mean_difference": -0.0967, "mean_absolute_difference_as_percent_of_the_mean_size": 16.7, "mean_absolute_difference_in_changes_between_members_as_percent_of_their_mean_size": null}, "CCSD(T) on a cluster against r²SCAN+rVV10": {"on_each_member's_sign": {"agree": 3, "disagree": 0}, "on_each_pair's_order": {"agree": 0, "disagree": 0, "too_close_to_tell": 3}, "mean_difference": 0.00667, "mean_absolute_difference_as_percent_of_the_mean_size": 1.1, "mean_absolute_difference_in_changes_between_members_as_percent_of_their_mean_size": null}, "RPBE against r²SCAN+rVV10": {"on_each_member's_sign": {"agree": 3, "disagree": 0}, "on_each_pair's_order": {"agree": 0, "disagree": 0, "too_close_to_tell": 3}, "mean_difference": -0.08, "mean_absolute_difference_as_percent_of_the_mean_size": 13.8, "mean_absolute_difference_in_changes_between_members_as_percent_of_their_mean_size": null}, "ωB97M-V on a cluster against r²SCAN+rVV10": {"on_each_member's_sign": {"agree": 3, "disagree": 0}, "on_each_pair's_order": {"agree": 0, "disagree": 0, "too_close_to_tell": 3}, "mean_difference": 0.00667, "mean_absolute_difference_as_percent_of_the_mean_size": 1.1, "mean_absolute_difference_in_changes_between_members_as_percent_of_their_mean_size": null}}}]}